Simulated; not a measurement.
{"formula": "Tl4YNp3S8", "space_group": "R-3m", "property": "band gap", "method": {"name": "HSE06, without phonons or spin–orbit coupling", "program": "dft", "known_error": "We have no test on such magnets, and in our tests on four magnetic dioxides of actinides HSE06 missed the measured gap by 0.3 eV on average."}, "notes": ["Spin–orbit coupling, which is left out, may narrow this gap.", "In our tests on 202 insulators with thallium, it took 0.15 eV off the gap in the median, and up to 1.0.", "The remaining notes are on the crystal's structure and ground state.", "A partly filled 5f shell has several states in r²SCAN, and a calculation can end in one that is up to 0.1 eV per atom above the lowest, with another gap and another ranking of the magnetic orders.", "The ground state's moments on neptunium are the spins alone, without the orbital moments that spin–orbit coupling brings. The real moments on neptunium, and their order, may be quite different, or they may vanish.", "r²SCAN puts the filled 5f levels of neptunium too high and the empty ones too low, so the real gap may be much wider than r²SCAN's.", "r²SCAN+rVV10 can choose the wrong magnetic order, or give one to a crystal that really has none."], "caution": "The crystal's structure or ground state is in some doubt; see the notes after the results.", "structure": {"cell": {"a": 8.177, "c": 22.199}, "sites": [["Tl", "3a", 0, 0, 0], ["Tl", "9e", 0.5, 0, 0], ["Y", "3b", 0, 0, 0.5], ["Np", "9d", 0.5, 0, 0.5], ["S", "6c", 0, 0, 0.2342], ["S", "18h", 0.1695, 0.8305, 0.0994]], "relaxed_in": "r²SCAN+rVV10", "starting_structure": "a calculated one from the Alexandria database"}, "values": {"band_gap_eV": 1.67, "gap_type": null, "least_direct_gap_eV": null, "band_gap_with_spin_orbit_eV": null}, "ground_state": {"method": "r²SCAN+rVV10", "program": "dft", "energy_above_hull_meV_per_atom": 5, "band_gap_eV": 0.91, "band_gap_with_spin_orbit_eV": 0.7, "magnetic_order": "antiferromagnetic", "kind_of_order_is_decided_in_this_method": false}, "notes_on_the_results": {"notes": ["Whether the gap is direct is left open, since the calculated cell, of 32 atoms, is nearly 8 copies of a smaller one, whose bands it folds together.", "HSE06 with spin–orbit coupling isn't set up here for magnets. The change that the coupling makes in r²SCAN+rVV10 would leave a gap of 1.46 eV, but what it does to this partly filled shell there needn't hold in HSE06.", "The remaining notes are on the crystal's structure and ground state.", "The magnetic order is undecided, since the lowest states are too close to rank with confidence.", "The gap depends on the order: in r²SCAN+rVV10 and on the same k-points, another state, with a net moment of 12.0 μB per formula unit, has a gap that is 0.08 eV narrower.", "The ground state's band edges weren't searched for again with spin–orbit coupling, so its gap with that may be too wide.", "A run with spin–orbit coupling can settle in several states, so it was started both afresh and from the saved density of a run without the coupling. The start from the density gives the values with the coupling, since it ended 28 meV per Np atom below the fresh start, which had a gap of 0.58 eV. These starts can't rule out a still lower state. Each run that read the density was on the DFT code, and its time includes a repeat of the run that saved it."]}, "run_times": {"this_property": ["HSE06 single point with band energies, 2 runs (32 atoms, 16 k-points, bands at 2 k-points, spin-polarised): 30 to 35 min each on 32 vCPUs (Intel Xeon).", "PBEsol+U single point, 2 runs (32 atoms, 4 k-points, spin-polarised): 23 s to 6.0 min each on 4 vCPUs (Intel Xeon).", "PBEsol+U search for the lowest filling of the orbitals (32 atoms, 4 k-points, spin-polarised, light settings): 8.1 min on 4 vCPUs (Intel Xeon).", "Together these used 35 vCPU-hours."]}}